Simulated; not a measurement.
{"formula": "CrRuZn", "space_group": "I4mm", "property": "magnetic ordering temperature, exchange couplings and magnons", "method": {"name": "r²SCAN linear response, with a classical Monte Carlo", "program": "The DFT code and UppASD 6.0.2"}, "notes": ["The spins are turned slightly, with all the electrons free to relax, and the energy is mapped on E = −Σ J e·e over pairs of unit vectors, so a positive J favours parallel spins.", "The Curie–Weiss temperature is much rougher than an ordering temperature, and can have the wrong sign where couplings compete.", "A coupling's neighbours are the number of such pairs that an atom of its first site has, on average.", "The remaining notes are on the crystal's structure and ground state.", "r²SCAN puts the magnetic metals Cr, Fe and Co too low in energy beside many of their compounds, so one that has been made can seem unstable, most of all where that element is among its competing phases.", "r²SCAN can give a metal moments that are too large, or that the real one lacks, and can choose the wrong order.", "r²SCAN's large moments on Cr made several metals' volumes over 5% too large in our tests."], "caution": "Some of these results are doubtful; see the notes after them.", "structure": {"cell": {"a": 3.046, "c": 8.665}, "sites": [["Cr", "2a", 0, 0, 0], ["Ru", "2a", 0, 0, 0.3431], ["Zn", "2a", 0, 0, 0.6724]], "relaxed_in": "r²SCAN", "starting_structure": "a calculated one from the Alexandria database"}, "values": {"neel_temperature_K": 718, "mean_field_temperature_K": 976, "curie_weiss_temperature_K": 232, "model_keeps_the_order": true, "magnon_bandwidth_meV": 364, "fastest_magnon_speed_km_per_s": 60, "slowest_magnon_speed_km_per_s": 36, "mean_spins_with_what_they_induce_μB": {"Cr": 2.28}, "chief_couplings": [{"pair": "Cr–Cr", "distance_Å": 3.05, "neighbours": 4, "spins": "parallel", "J_meV": 43.0}, {"pair": "Cr–Cr", "distance_Å": 4.31, "neighbours": 4, "spins": "parallel", "J_meV": -3.8}, {"pair": "Cr–Cr", "distance_Å": 4.84, "neighbours": 8, "spins": "opposed", "J_meV": -13.3}, {"pair": "Cr–Cr", "distance_Å": 6.09, "neighbours": 4, "spins": "parallel", "J_meV": 2.5}, {"pair": "Cr–Cr", "distance_Å": 6.81, "neighbours": 8, "spins": "parallel", "J_meV": -2.5}, {"pair": "Cr–Cr", "distance_Å": 7.78, "neighbours": 8, "spins": "opposed", "J_meV": 1.0}]}, "ground_state": {"method": "r²SCAN", "program": "dft", "energy_above_hull_meV_per_atom": 68, "magnetic_order": "antiferromagnetic"}, "notes_on_the_results": {"notes": ["In this calculation it is a metal. The moment on Ru (0.28 μB) counts as induced, and not as a spin. Induced moments are by Hirshfeld's partitioning.", "All of one atom's couplings add up to: Cr +252 meV. In such a sum each counts as positive where it favours this order. The model fades them out between 12 and 24 Å, and each sum is of the faded ones, though the chief couplings are given whole. In the model, parallel spins lie 96 meV per spin above this order, with the structure held.", "In the model this order is stable against every small turn, so no spiral, canting or other order lies lower.", "The magnons are from linear spin-wave theory without anisotropy. The higher magnons would be broadened by the electrons' spin flips.", "The response is on a k-mesh of 1,024 points, with a smearing of 0.1 eV.", "A metal's distant couplings converge slowly. In our test on 142 metals of up to 16 atoms, by the force theorem, a k-mesh 1.5 times as fine, with the couplings faded out by 36 Å, changed the mean-field temperature by a median 1%. It changed those stiffnesses and magnon speeds that we would give as values by a median 3%, and one in ten by over 14%, and it reversed the order's stability against small turns in 9 of the metals."]}, "run_times": {"this_property": ["r²SCAN single point (6 atoms, 196 k-points, spin-polarised, light settings): 8 s on 4 vCPUs (Intel Xeon).", "r²SCAN single point with exchange couplings (6 atoms, 1,024 k-points, spin-polarised): 8.0 min on 8 vCPUs (Intel Xeon).", "UppASD, classical Heisenberg Monte Carlo temperature scan with the model's ground state and spin waves (2 spins and 1,460 couplings per cell, supercells of some thousands of spins): 4.5 min on 4 vCPUs (Intel Xeon).", "Together these used 83 vCPU-minutes."]}}